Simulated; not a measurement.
{"formula": "InPS4", "space_group": "I-4", "property": "formation and cohesive energy", "units": {"formation energy": "eV per atom", "cohesive energy": "eV per atom"}, "notes": ["The measured volume is a single paper's, mostly at room temperature, and other papers' can differ from it by 1 or 2%.", "These energies are for 0 K, without zero-point motion, and without spin–orbit coupling unless their method names it.", "The starting structure is a measured one from the Crystallography Open Database, with 6 atoms in the primitive cell.", "A method without structure_from relaxed the crystal itself. Its time sums all of its runs on this crystal, with any search of magnetic orders. A method with structure_from starts from that ground state, whose runs its time leaves out, and so does one with relaxed_again_from, which then relaxes the crystal by its own method. Runs on elements and free atoms, which many crystals share, are mostly left out too. Machines differ, so like runs' times can differ severalfold. K-points are counted before symmetry."], "calculated": {"the local density approximation": [{"method": "LDA", "program": "our DFT code", "notes": ["Its PAW files were made for PBE, and in tests two programs' LDA formation energies typically differed by 0.01 eV per atom, and by 0.02 in oxides."], "values": {"formation energy": -0.389}, "volume_above_measured_percent": -5.4, "vCPU_hours": 0.033, "longest_run": "Our DFT code, LDA relaxation (6 atoms, 4×4×4 k-mesh, 7 steps): 8 s on 4 vCPUs (AMD EPYC)"}], "GGAs": [{"method": "BLYP", "program": "our DFT code", "values": {"formation energy": -0.36}, "volume_above_measured_percent": 20.7, "vCPU_hours": 0.032, "longest_run": "Our DFT code, BLYP relaxation (6 atoms, 4×4×4 k-mesh, 7 steps): 7 s on 4 vCPUs (AMD EPYC)"}, {"method": "PBE", "program": "VASP 6.6.1", "values": {"formation energy": -0.374}, "volume_above_measured_percent": 9.7}, {"method": "PBE", "program": "our DFT code", "values": {"formation energy": -0.375}, "volume_above_measured_percent": 9.7, "vCPU_hours": 0.033, "longest_run": "Our DFT code, PBE relaxation (6 atoms, 4×4×4 k-mesh, 6 steps): 7 s on 4 vCPUs (AMD EPYC)"}, {"method": "PBEsol", "program": "our DFT code", "values": {"formation energy": -0.384}, "volume_above_measured_percent": 0.1, "vCPU_hours": 0.032, "longest_run": "Our DFT code, PBEsol relaxation (6 atoms, 4×4×4 k-mesh, 7 steps): 7 s on 4 vCPUs (AMD EPYC)"}, {"method": "PBEsol", "program": "VASP 6.6.1", "values": {"formation energy": -0.383}, "volume_above_measured_percent": 0.3}, {"method": "revPBE", "program": "our DFT code", "values": {"formation energy": -0.338}, "volume_above_measured_percent": 17.8, "vCPU_hours": 0.036, "longest_run": "Our DFT code, revPBE relaxation (6 atoms, 4×4×4 k-mesh, 7 steps): 9 s on 4 vCPUs (AMD EPYC)"}, {"method": "RPBE", "program": "our DFT code", "values": {"formation energy": -0.342}, "volume_above_measured_percent": 19.9, "vCPU_hours": 0.034, "longest_run": "Our DFT code, RPBE relaxation (6 atoms, 4×4×4 k-mesh, 6 steps): 7 s on 4 vCPUs (AMD EPYC)"}], "GGAs with dispersion forces": [{"method": "BEEF-vdW", "program": "VASP 6.6.1", "values": {"formation energy": -0.387}, "volume_above_measured_percent": 10.5}, {"method": "optB86b-vdW", "program": "VASP 6.6.1", "values": {"formation energy": -0.391}, "volume_above_measured_percent": 1.0}, {"method": "optB88-vdW", "program": "VASP 6.6.1", "values": {"formation energy": -0.398}, "volume_above_measured_percent": 3.0}, {"method": "PBE+D3", "program": "our DFT code", "values": {"formation energy": -0.392}, "volume_above_measured_percent": -0.7, "vCPU_hours": 0.032, "longest_run": "Our DFT code, PBE+D3 single point (6 atoms, 4×4×4 k-mesh, spin-polarised): 6 s on 4 vCPUs (AMD EPYC)"}, {"method": "rev-vdW-DF2", "program": "VASP 6.6.1", "values": {"formation energy": -0.389}, "volume_above_measured_percent": 1.4}, {"method": "revPBE+D3", "program": "our DFT code", "values": {"formation energy": -0.394}, "volume_above_measured_percent": -4.1, "vCPU_hours": 0.034, "longest_run": "Our DFT code, revPBE+D3 relaxation (6 atoms, 4×4×4 k-mesh, 7 steps): 7 s on 4 vCPUs (AMD EPYC)"}, {"method": "rVV10", "program": "VASP 6.6.1", "values": {"formation energy": -0.383}, "volume_above_measured_percent": 3.5}, {"method": "vdW-DF-cx", "program": "VASP 6.6.1", "values": {"formation energy": -0.385}, "volume_above_measured_percent": -0.4}, {"method": "vdW-DF2", "program": "VASP 6.6.1", "values": {"formation energy": -0.386}, "volume_above_measured_percent": 12.6}, {"method": "vdW-DF3-opt2", "program": "VASP 6.6.1", "values": {"formation energy": -0.388}, "volume_above_measured_percent": 0.3}], "meta-GGAs": [{"method": "LAK", "program": "VASP 6.6.1", "values": {"formation energy": -0.549}, "volume_above_measured_percent": 6.9}, {"method": "MS2", "program": "VASP 6.6.1", "values": {"formation energy": -0.418}, "volume_above_measured_percent": 5.0}, {"method": "revTPSS", "program": "VASP 6.6.1", "notes": ["In our tests this functional took one or more elements, which it isn't run on, to energies that seem too low by over 0.1 eV per atom. A compound could do the same."], "values": {"formation energy": -0.379}, "volume_above_measured_percent": 4.2}, {"method": "r²SCAN", "program": "our DFT code", "values": {"formation energy": -0.495, "cohesive energy": 3.43}, "volume_above_measured_percent": 4.6, "vCPU_hours": 0.038, "longest_run": "Our DFT code, r²SCAN single point with band energies (6 atoms, 4×4×4 k-mesh, bands at 76 k-points): 8 s on 4 vCPUs (AMD EPYC)"}, {"method": "r²SCAN", "program": "VASP 6.6.1", "values": {"formation energy": -0.494, "cohesive energy": 3.41}, "volume_above_measured_percent": 4.6}, {"method": "r²SCAN", "program": "ABINIT 10.8.3", "values": {"formation energy": -0.489}, "volume_above_measured_percent": 4.9}, {"method": "r²SCAN+D3", "program": "our DFT code", "values": {"formation energy": -0.496}, "volume_above_measured_percent": 0.7, "vCPU_hours": 0.039, "longest_run": "Our DFT code, r²SCAN+D3 relaxation (6 atoms, 4×4×4 k-mesh, 7 steps): 8 s on 4 vCPUs (AMD EPYC)"}, {"method": "r²SCAN+D4", "program": "our DFT code", "values": {"formation energy": -0.498}, "volume_above_measured_percent": 1.5, "vCPU_hours": 0.038, "longest_run": "Our DFT code, r²SCAN+D4 relaxation (6 atoms, 4×4×4 k-mesh, 7 steps): 8 s on 4 vCPUs (AMD EPYC)"}, {"method": "r²SCAN+rVV10", "program": "our DFT code", "values": {"formation energy": -0.492, "cohesive energy": 3.58}, "volume_above_measured_percent": 0.7, "vCPU_hours": 0.04, "longest_run": "Our DFT code, r²SCAN+rVV10 relaxation (6 atoms, 4×4×4 k-mesh, 7 steps): 9 s on 4 vCPUs (AMD EPYC)"}, {"method": "SCAN", "program": "VASP 6.6.1", "values": {"formation energy": -0.491}, "volume_above_measured_percent": 3.4}], "hybrid functionals": [{"method": "B3LYP", "program": "our DFT code", "values": {"formation energy": -0.447}, "volume_above_measured_percent": 14.6, "vCPU_hours": 0.16, "longest_run": "Our DFT code, B3LYP relaxation (6 atoms, 32 k-points, 6 steps): 12 s on 16 vCPUs (AMD EPYC)"}, {"method": "HSE06", "program": "our DFT code", "values": {"formation energy": -0.456}, "volume_above_measured_percent": 6.5, "vCPU_hours": 0.18, "longest_run": "Our DFT code, HSE06 single point with band energies (6 atoms, 4×4×4 k-mesh, bands at 2 k-points): 19 s on 16 vCPUs (Intel Xeon)"}, {"method": "HSE06", "program": "VASP 6.6.1", "values": {"formation energy": -0.452}, "volume_above_measured_percent": 6.4}, {"method": "HSE06+D3", "program": "our DFT code", "values": {"formation energy": -0.467}, "volume_above_measured_percent": -3.3, "vCPU_hours": 0.17, "longest_run": "Our DFT code, HSE06+D3 relaxation (6 atoms, 32 k-points, 6 steps): 14 s on 16 vCPUs (Intel Xeon)"}, {"method": "HSEsol", "program": "our DFT code", "values": {"formation energy": -0.465}, "volume_above_measured_percent": 0.6, "vCPU_hours": 0.31, "longest_run": "Our DFT code, HSEsol relaxation (6 atoms, 32 k-points, 4 steps): 38 s on 16 vCPUs (Intel Xeon)"}, {"method": "PBE0", "program": "our DFT code", "values": {"formation energy": -0.465}, "volume_above_measured_percent": 6.0, "vCPU_hours": 0.2, "longest_run": "Our DFT code, PBE0 single point with band energies (6 atoms, 4×4×4 k-mesh, bands at 2 k-points): 19 s on 16 vCPUs (Intel Xeon)"}, {"method": "r²SCAN0", "program": "our DFT code", "values": {"formation energy": -0.542}, "volume_above_measured_percent": 3.6, "vCPU_hours": 0.23, "longest_run": "Our DFT code, r²SCAN0 single point with band energies (6 atoms, 4×4×4 k-mesh, bands at 2 k-points): 29 s on 16 vCPUs (Intel Xeon)"}, {"method": "r²SCANh", "program": "our DFT code", "values": {"formation energy": -0.514}, "volume_above_measured_percent": 4.3, "vCPU_hours": 0.15, "longest_run": "Our DFT code, r²SCANh single point with band energies (6 atoms, 4×4×4 k-mesh, bands at 2 k-points): 13 s on 16 vCPUs (Intel Xeon)"}]}, "without_a_value": [{"methods": ["AM05 in VASP"], "why": "It ran, and gave no value of this that we count. Its report says: Elemental S couldn't be calculated in AM05, so there is no formation energy."}, {"methods": ["r²SCAN-L in VASP"], "why": "Our set-up doesn't run it."}, {"methods": ["OFR2 in VASP"], "why": "Our set-up doesn't run it."}], "notes_on_the_results": {"notes_on_several_methods": [{"methods": ["PBE+D3", "revPBE+D3", "rVV10", "r²SCAN+D3", "r²SCAN+D4", "HSE06+D3"], "note": "Its formation energy is from fcc In (space group Fm-3m, not its usual form), black P (space group Cmce; measured enthalpies start from red P or else from white P, which lies higher) and orthorhombic S₈ (space group Fddd)."}, {"methods": ["MS2", "revTPSS", "r²SCAN in our DFT code", "SCAN", "HSE06 in our DFT code"], "note": "Its formation energy is from tetragonal In (space group I4/mmm), black P (space group Cmce; measured enthalpies usually start from red P or else from white P, which lies higher) and orthorhombic S₈ (space group Fddd)."}]}}